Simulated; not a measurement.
{"formula": "Zn3TeS2", "space_group": "Cc", "property": "point defect", "of": {"defect": "Te on S's site", "site": ["S", "4a", 0.4005, 0.2568, 0.6369]}, "method": {"name": "r²SCAN supercell at one k-point, searched from several starting structures in PBEsol, corrected for its size, and set against HSE06's band edges", "program": "VASP 6.6.1, with our DFT code for the band edges and the permittivity, and pydefect 0.10.1 for the correction"}, "notes": ["The remaining notes are on the crystal's structure and ground state.", "The gap in r²SCAN is typically 20 to 30% too narrow, by our tests."], "caution": "Some of these results are doubtful; see the notes after them.", "structure": {"cell": {"a": 6.892, "b": 11.947, "c": 6.883, "beta": 109.35}, "sites": [["Zn", "4a", 0, 0.0813, 0], ["Zn", "4a", 0.0364, 0.2355, 0.5024], ["Zn", "4a", 0.0448, 0.3992, 0.0326], ["Te", "4a", 0.4021, 0.0859, 0.1348], ["S", "4a", 0.4005, 0.2568, 0.6369], ["S", "4a", 0.4021, 0.4171, 0.1359]], "relaxed_in": "r²SCAN", "starting_structure": "a calculated one from the Alexandria database"}, "values": {"host_band_gap_eV": 2.58, "stable_charges": [0], "transition_levels": [], "formation_energy_with_fermi_level_at_valence_band_top_eV": {"+2": 0.63, "+1": 0.21, "0": 0.1}, "formation_energy_with_fermi_level_in_mid_gap_eV": 0.1, "growth_for_these_energies": {"favours_the_defect": "most", "chemical_potentials_from_elements_at_0_K_eV": {"Te": 0.0, "S": -0.83}, "in_equilibrium_with": ["the phases into which the crystal would decompose, in its place", "solid ZnS from the Materials Project", "solid ZnTe from the Materials Project"]}}, "ground_state": {"method": "r²SCAN", "program": "our DFT code", "energy_above_hull_meV_per_atom": 42, "magnetic_order": "none"}, "notes_on_the_results": {"notes": ["Charges from +2 to −2 were calculated, in a supercell of 48 atoms whose images lie 10.5 Å apart. There, at one mean-value k-point, away from Γ, VASP relaxed 17 defect structures with PBEsol, and then, with r²SCAN, the best at each charge that the defect held. A relaxation stops, often at its first step in the second functional, once it is predicted to gain under 4 meV more in the first or 8 meV in the second, and that gain is counted. One that runs out of steps may have up to 50 meV left. The size correction (after Kumagai and Oba) uses a static permittivity of 9.6 to 9.7 by axis. Of two sites it is on the one that is lowest at a charge of 0, by 0.02 eV in PBEsol. Its other charges were started only there, and on another site its levels may differ.", "Aligned by the mean electrostatic potential, HSE06's valence-band top lies 0.33 eV below r²SCAN's, and its conduction-band bottom 0.20 eV above r²SCAN's, whose gap is 2.05 eV with the supercell's settings. These values leave out spin–orbit coupling, which narrows the ground state's gap by 0.10 eV. Unless it is said below, a deep level stays put while those edges move, so its depth changes by that edge's shift.", "The defect is neutral at every Fermi level, with no level in the gap. No positive state was found to be stable in the gap (though the crossing (+1/0) lies only 0.11 eV inside the valence band).", "At a charge of 0, it has 4 Zn at 2.56 to 2.61 Å, where S had 4 Zn at 2.34 to 2.38 Å.", "These energies put the crystal 42 meV per atom above its competing phases of other formulas, so it is taken as level with them, which narrows the chemical potentials' range or fixes them.", "At a charge of +2 and +1, where it isn't stable, the last carriers may be the band's own, which only so small a cell holds near the defect. An electron that might trap itself beside it wasn't sought. Only the nearest neighbours are listed, so longer bonds may be left out. HSE06 often makes so wide a gap too narrow, by a few tenths of an eV or, in the widest, by over 2 eV, so levels may lie further from one edge or both than is given, and one just inside the true gap may be missed. The edges' error also passes into the formation energies of charged states, and of those with a shallow or localised carrier."], "on_the_method": {"known_error": "This sort of defect wasn't checked systematically, but donors' levels deeper than 0.1 eV were 0.4 eV from measured ones on average, and anion vacancies' 0.6 eV; formation energies were 0.5 eV off for Schottky and Frenkel pairs, nearly all in halides, and a like calculation of neutral oxygen vacancies was 0.8 eV off."}}, "run_times": {"this_property": ["Our DFT code, r²SCAN single point (12 atoms, 36 k-points): 11 s on 4 vCPUs (Intel Xeon 6975P-C).", "Our DFT code, HSE06 single point (12 atoms, 36 k-points): 83 s on 16 vCPUs (Intel Xeon).", "Our DFT code, r²SCAN single point with band energies (12 atoms, 80 k-points, bands at 4 k-points): 13 s on 4 vCPUs (Intel Xeon 6975P-C).", "Our DFT code, r²SCAN DFPT Γ-point phonons, permittivity and Born charges with their ground state (12 atoms, 4×4×4 k-mesh, further k-points of its own for the field's response): 1.8 min on 16 vCPUs (AMD EPYC).", "pydefect, finite-size charge corrections, 15 runs: 1 to 2 s each on 4 vCPUs (AMD EPYC), summing to 29 s.", "Its runs, timed or not, include those on the perfect crystal, and any on an element, but not those behind its hull of competing phases."]}}